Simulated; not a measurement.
{"material": "amorphous Hf₆₅Al₂₇Si₈ oxide", "nominal_atomic_percent": {"Al": 9.42, "Hf": 22.69, "O": 65.1, "Si": 2.79}, "how_its_cells_were_made": "The learned potential PET-MAD-S 1.6 cooled 6 melts of about 102 atoms (starting temperature 4200 to 4500 K) at 93 to 98 K/ps, with its pressure corrected to DFT's, to 45% of their starting temperature, and then to 300 K in a few ps. VASP, in r²SCAN+rVV10 without spin, then relaxed each glass's atoms and volume at 0 K. Springs kept the hot anions from pairing. So fast a quench leaves more disorder than a real glass has, and the composition may really crystallise or unmix.", "cell": "Number 2 of 6. One cell's values scatter about the glass's.", "atoms_in_the_cell": {"Al": 10, "Hf": 23, "O": 67, "Si": 3}, "structure": {"method": "A learned potential's quench, last relaxed in r²SCAN+rVV10 by our DFT code.", "cubic_cell_side_angstrom": 10.921, "positions_angstrom": {"Al": [[5.05, 6.32, 5.09], [5.93, 3.53, 0.73], [1.68, 0.01, 4.36], [0.78, 7.39, 0.3], [6.68, 5.61, 2.48], [2.45, 5.41, 3.73], [1.0, 2.57, 9.68], [9.25, 1.46, 4.33], [9.27, 1.04, 1.04], [2.54, 8.73, 6.74]], "Hf": [[10.01, 8.77, 8.34], [4.63, 9.96, 8.4], [6.4, 1.16, 2.84], [5.61, 6.81, 10.5], [8.42, 2.77, 9.58], [3.57, 1.71, 10.65], [5.1, 4.23, 8.3], [2.95, 1.93, 7.04], [10.31, 5.33, 9.0], [10.48, 9.77, 2.61], [4.82, 9.7, 5.19], [7.64, 6.01, 7.28], [1.55, 10.14, 9.97], [10.61, 0.69, 6.89], [10.13, 4.24, 5.27], [8.28, 9.33, 5.42], [6.97, 0.94, 7.05], [6.29, 8.96, 2.47], [7.13, 10.12, 10.39], [1.88, 5.46, 6.66], [3.07, 8.58, 2.22], [8.81, 7.16, 1.17], [6.38, 3.64, 5.16]], "O": [[6.61, 10.4, 4.03], [4.87, 2.22, 1.15], [4.42, 0.45, 6.73], [10.74, 0.35, 4.09], [5.83, 5.17, 3.91], [9.38, 6.86, 8.09], [4.94, 7.97, 1.29], [1.49, 5.42, 8.89], [0.44, 8.34, 9.72], [8.47, 5.17, 2.07], [5.44, 7.91, 4.46], [10.25, 6.22, 10.81], [6.11, 6.02, 8.65], [10.53, 10.8, 0.92], [2.51, 9.73, 8.22], [7.51, 6.73, 10.69], [2.65, 1.22, 3.47], [4.32, 8.52, 6.92], [1.49, 9.67, 3.05], [8.63, 1.62, 8.01], [3.0, 2.95, 5.39], [9.37, 2.83, 0.85], [7.12, 3.1, 2.06], [6.21, 0.33, 8.84], [10.86, 4.82, 7.01], [0.96, 5.1, 4.68], [8.17, 4.69, 5.66], [8.54, 0.87, 2.65], [2.02, 6.15, 0.39], [10.65, 7.95, 1.65], [7.79, 7.57, 6.14], [6.05, 2.8, 6.99], [2.56, 6.9, 2.92], [1.19, 2.13, 8.01], [2.75, 9.6, 5.22], [1.55, 7.35, 6.91], [10.12, 9.49, 6.47], [8.17, 0.96, 10.63], [5.03, 2.36, 3.94], [3.0, 3.92, 2.99], [4.07, 5.33, 9.87], [10.39, 3.35, 9.64], [3.37, 5.86, 5.22], [6.21, 10.75, 1.35], [3.32, 4.22, 7.48], [2.27, 3.54, 10.51], [4.08, 2.31, 8.87], [6.52, 9.96, 6.5], [7.28, 7.2, 2.59], [5.62, 8.74, 9.69], [9.55, 3.22, 3.45], [1.57, 1.19, 10.59], [1.53, 0.66, 6.08], [5.74, 5.28, 6.41], [6.47, 3.39, 9.99], [8.45, 4.52, 8.52], [2.06, 8.82, 0.52], [10.2, 2.38, 5.71], [3.68, 10.73, 10.15], [8.68, 0.41, 5.82], [7.99, 9.04, 1.02], [4.4, 9.83, 3.13], [10.9, 10.69, 8.69], [8.37, 9.39, 9.08], [7.46, 2.09, 4.61], [5.71, 5.22, 1.09], [8.96, 8.97, 3.64]], "Si": [[8.73, 3.58, 2.12], [3.36, 2.6, 3.84], [2.48, 5.15, 10.18]]}}, "density": {"method": "The volume that VASP's r²SCAN+rVV10 gave after the learned potential's quench.", "known_error": "It was 4% from the measured density (root mean square) in 45 oxide glasses and dense films.", "g_per_cm3": 7.05}, "thermal_conductivity": {"method": "Calculated by the harmonic theory of Allen and Feldman, in r²SCAN+rVV10 without spin, by our plane-wave PAW DFT code. That relaxed the cell's atoms again at its volume, to 0.003 eV/Å, and found its force constants by perturbation theory, at 500 eV and Γ. They were interpolated to 4×4×4 wavevectors, with the long-ranged forces of the Born charges. A mode's diffusivity sums its couplings to the others by the heat flux, and we gave that sum's delta function a Gaussian's standard deviation of 1.2 meV, which is four spacings of the lower half of the modes. The modes have Bose–Einstein statistics, and the structure is frozen at every temperature. Anharmonicity, the long free paths of sound waves, any electrons' heat and a film's interfaces are left out.", "known_error": "It usually reads low, and it failed its check on films. For about 55 bulk oxide glasses at room temperature, it gave a median 0.8 of the measured value, and 0.65 to 1.1 for eight in ten. About a quarter of those were measured as diffusivities, which we multiplied by our own heat capacities. For 19 oxide and nitride films the median was 0.8 too, but that range was 0.5 to 1.6, and it predicted the changes between one laboratory's films no better than assuming none. In–Zn and In–Ga–Zn oxides read 0.45 to 0.75, and no oxide of Hf or Zr could be checked. Other temperatures are nearly unchecked, and the cold values can be much lower still, as Si₃N₄'s was at 100 K.", "at_300_k_w_per_m_k": 0.749, "along_x_y_and_z_at_300_k_w_per_m_k": [0.726, 0.787, 0.735], "by_temperature_w_per_m_k": {"100 K": 0.352, "150 K": 0.495, "200 K": 0.605, "250 K": 0.688, "300 K": 0.749, "400 K": 0.828, "500 K": 0.874, "600 K": 0.902}}, "dielectric_response": {"method": "Perturbation theory in r²SCAN+rVV10 by our DFT code, on a shifted 2×2×2 mesh, with the ions' part from the harmonic modes at Γ. One soft mode can dominate that part in a cell.", "known_error": "These weren't themselves checked against measurements. In 356 oxide cells both constants were a median 2% above those of a method in VASP, whose static constant erred by about 25% against measured oxides. That one was 1.6 to 1.8 times too high for five of nine films with much La or Zr, and only 0.4 to 0.6 of the four highest measured constants, those of Nb₂O₅, SrTa₂O₆, LaLuO₃ and a bismuth borate.", "electronic_dielectric_constant": 3.62, "static_dielectric_constant": 12.9, "mean_born_charges_e": {"Al": 2.9, "Hf": 4.72, "O": -2.21, "Si": 3.42}}, "run_times": ["r²SCAN+rVV10 relaxation, perturbation theory with a field and Allen–Feldman sums in our DFT code (103 atoms): 760 s on 16 vCPUs (AMD EPYC)."]}